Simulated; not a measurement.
{"formula": "TiFeAl", "space_group": "Cmcm", "property": "electric field gradients and quadrupole couplings", "method": {"name": "r²SCAN", "program": "dft", "known_error": "In our tests on 74 crystals, none a known magnet or with a U, 83 quadrupole couplings lay typically 10% from the measured ones, but small ones can be far off, and in four salts with nearly degenerate d orbitals Fe's Mössbauer splittings were mostly 1.6 to 3 times too large."}, "notes": ["The gradients are for atoms at rest. Vzz is the tensor's principal value of largest size. A coupling is the size of eQVzz/h, for the isotope's tabulated quadrupole moment Q (Stone, IAEA, INDC(NDS)-0833, 2021).", "The gradients are those of the magnetic state, whose order, uneven filling of the orbitals or slight distortion can give a site a gradient or an asymmetry that the structure's symmetry forbids. Where it makes a site's atoms differ, the largest is given. An NQR line leaves out the hyperfine field of that order, which would split it.", "The remaining notes are on the crystal's structure and ground state.", "r²SCAN puts the magnetic metals Cr, Fe and Co too low in energy beside many of their compounds, so one that has been made can seem unstable, most of all where that element is among its competing phases.", "r²SCAN can give a metal moments that are too large, or that the real one lacks, and can choose the wrong order."], "caution": "Some of these results are doubtful; see the notes after them.", "values": {"sites": {"Ti": {"Vzz_1e21_V_per_m2": 0.92, "asymmetry": 0.25, "isotope": "49Ti", "quadrupole_coupling_size_MHz": 5.49, "highest_NQR_line_MHz": 1.17}, "Fe": {"Vzz_1e21_V_per_m2": 1.98, "asymmetry": 0.06}, "Al": {"Vzz_1e21_V_per_m2": -1.77, "asymmetry": 0.31, "Vzz_axis": "along a", "isotope": "27Al", "quadrupole_coupling_size_MHz": 6.28, "highest_NQR_line_MHz": 1.85}}}, "structure": {"cell": {"a": 4.178, "b": 9.861, "c": 4.163}, "sites": [["Ti", "4c", 0, 0.1023, 0.25], ["Fe", "4c", 0, 0.7583, 0.25], ["Al", "4c", 0, 0.4018, 0.25]], "relaxed_in": "r²SCAN", "starting_structure": "a calculated one from the Alexandria database"}, "ground_state": {"method": "r²SCAN", "program": "dft", "energy_above_hull_meV_per_atom": 42, "magnetic_order": "ferrimagnetic", "kind_of_order_is_decided_in_this_method": false}, "notes_on_the_results": {"notes": ["By Löwdin's projections, Al's p orbital along the axis of Vzz holds 1.00 electrons, and the two across it 0.86 each on average. These counts move charge from anions to cations, so they compare only between sites with like neighbours, and to about 0.03 electron. In our tests an imbalance of under 0.2 electron followed the gradient poorly.", "At Ti and Fe, a coarser mesh of k-points may change the gradient by up to a quarter, or by 0.04 × 10²¹ V/m² where it is small.", "The remaining notes are on the crystal's structure and ground state.", "Another structure of this formula, one from the Materials Project in space group Amm2, lies 18 meV per atom below the crystal.", "The magnetic order is undecided, since the lowest states are too close to rank with confidence."]}, "run_times": {"this_property": ["r²SCAN single point with electric field gradients, 2 runs (6 atoms, spin-polarised): 38 s (2,160 k-points) and 79 s (4,680 k-points) on 16 vCPUs (AMD EPYC).", "r²SCAN single point (6 atoms, 1,120 k-points, spin-polarised): 34 s on 16 vCPUs (AMD EPYC).", "Together these used 40 vCPU-minutes."]}}